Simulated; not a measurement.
{"formula": "SrAg2SiSe3S", "space_group": "P1", "property": "Raman spectrum", "method": {"name": "harmonic modes at Γ, from force constants by displacements in r²SCAN+rVV10, and Born charges and Raman tensors by perturbation theory in r²SCAN, with Placzek's formula for a powder's areas at 532 nm and 300 K, off resonance", "program": "The DFT code, with our own scripts for the modes, their symmetries and their areas", "known_error": "In our tests on 40 insulators, half of 110 measured Raman lines were met within 1.4%, and nine in ten within 7%; the line of largest area was the one that is measured strongest in 8 of 10 crystals (whose spectra we took from memory), and no efficiency was set against a measured one."}, "notes": ["Strongest means of largest area. Widths aren't calculated, and a narrow line may stand taller.", "Only a few kinds of bond are examined in naming a mode's motion, so it may also stretch others.", "Stability away from Γ wasn't calculated.", "The remaining notes are on the crystal's structure and ground state.", "r²SCAN+rVV10 puts Cu's and Ag's filled d levels too high, so such a compound's gap is typically 0.6 to 1.1 eV too narrow, and can close."], "caution": "Some of these results are doubtful; see the notes after them.", "structure": {"cell": {"a": 6.233, "b": 6.305, "c": 6.322, "alpha": 104, "beta": 111.96, "gamma": 112.37}, "sites": [["Ag", "1a", 0, 0, 0], ["Ag", "1a", -0.0006, 0.4004, 0.3718], ["Sr", "1a", 0.4974, 0.1866, 0.6751], ["Si", "1a", 0.511, 0.6871, 0.1769], ["Se", "1a", 0.1223, 0.3383, 0.8258], ["Se", "1a", 0.4977, 0.0355, 0.1466], ["Se", "1a", 0.5112, 0.6632, 0.5309], ["S", "1a", 0.8655, 0.7065, 0.1944]], "relaxed_in": "r²SCAN+rVV10", "starting_structure": "a calculated one from the Open Quantum Materials Database"}, "values": {"lines_allowed_by_symmetry": 21, "strongest_line_cm-1": 268, "strongest_line_percent_of_area": 30, "strongest_line_efficiency_1e-9_per_cm_per_sr": 1300, "total_efficiency_1e-9_per_cm_per_sr": 4400, "lines": [{"frequency_cm-1": 42, "symmetry": "A", "area_percent_of_strongest": null, "kinetic_energy_and_motion": "Ag 36%, Se 35%, Sr 28%"}, {"frequency_cm-1": 44, "symmetry": "A", "area_percent_of_strongest": null, "kinetic_energy_and_motion": "Ag 49%, Se 30%, Sr 19%"}, {"frequency_cm-1": 48, "symmetry": "A", "area_percent_of_strongest": null, "kinetic_energy_and_motion": "Ag 40%, Sr 32%, Se 18%"}, {"frequency_cm-1": 59, "symmetry": "A", "area_percent_of_strongest": 52, "kinetic_energy_and_motion": "Ag 97%"}, {"frequency_cm-1": 64, "symmetry": "A", "area_percent_of_strongest": 40, "kinetic_energy_and_motion": "Ag 79%"}, {"frequency_cm-1": 84, "symmetry": "A", "area_percent_of_strongest": 3, "kinetic_energy_and_motion": "Sr 37%, Ag 27%, Se 27%"}, {"frequency_cm-1": 93, "symmetry": "A", "area_percent_of_strongest": "<1", "kinetic_energy_and_motion": "Ag 57%, Se 21%"}, {"frequency_cm-1": 104, "symmetry": "A", "area_percent_of_strongest": 1, "kinetic_energy_and_motion": "Se 46%, Sr 40%"}, {"frequency_cm-1": 120, "symmetry": "A", "area_percent_of_strongest": "<1", "kinetic_energy_and_motion": "Se 64%, Sr 26%"}, {"frequency_cm-1": 121, "symmetry": "A", "area_percent_of_strongest": "<1", "kinetic_energy_and_motion": "Se 50%, Sr 44%"}, {"frequency_cm-1": 133, "symmetry": "A", "area_percent_of_strongest": 4, "kinetic_energy_and_motion": "Se 54%, S 24%"}, {"frequency_cm-1": 154, "symmetry": "A", "area_percent_of_strongest": 19, "kinetic_energy_and_motion": "Se 89%"}, {"frequency_cm-1": 157, "symmetry": "A", "area_percent_of_strongest": 14, "kinetic_energy_and_motion": "Se 52%, S 21%, Ag 19%"}, {"frequency_cm-1": 164, "symmetry": "A", "area_percent_of_strongest": 23, "kinetic_energy_and_motion": "Se 71%, Ag 19%"}, {"frequency_cm-1": 185, "symmetry": "A", "area_percent_of_strongest": 11, "kinetic_energy_and_motion": "Se 56%, S 34%"}, {"frequency_cm-1": 202, "symmetry": "A", "area_percent_of_strongest": 14, "kinetic_energy_and_motion": "Se 67%, Ag 26%"}, {"frequency_cm-1": 255, "symmetry": "A", "area_percent_of_strongest": 48, "kinetic_energy_and_motion": "S 78%"}, {"frequency_cm-1": 268, "symmetry": "A", "area_percent_of_strongest": 100, "kinetic_energy_and_motion": "Se 43%, S 40%, Si 16%"}, {"frequency_cm-1": 403, "symmetry": "A", "area_percent_of_strongest": 2, "kinetic_energy_and_motion": "Si 83%, Se 17%"}, {"frequency_cm-1": 411, "symmetry": "A", "area_percent_of_strongest": 2, "kinetic_energy_and_motion": "Si 82%, Se 18%"}, {"frequency_cm-1": 498, "symmetry": "A", "area_percent_of_strongest": 2, "kinetic_energy_and_motion": "Si 60%, S 39%; stretches Si–S"}], "optical_modes_by_where_symmetry_allows_them": {"Raman and infrared": "21A"}, "mean_electronic_permittivity": 6.57}, "ground_state": {"method": "r²SCAN+rVV10", "program": "dft", "energy_above_hull_meV_per_atom": 17, "magnetic_order": "none"}, "notes_on_the_results": {"notes": ["Its lines under 50 cm⁻¹ aren't counted among the strongest, in the shares or in the efficiencies. They lie close to the laser's own line, and their areas go nearly as the inverse square of an unsure frequency. As calculated, and in percent of the strongest line above 50 cm⁻¹, those areas are 7 at 42, 9 at 44 and 5 at 48 cm⁻¹.", "In the vibration at 268 cm⁻¹, with the largest move of an atom taken as 0.1 Å, the first-order changes of length include +0.02 Å for Si–S (2.12 Å long), +0.06 Å for Si–Se (2.28 Å long), −0.07 to 0.00 Å for Ag–S (2.52 to 2.69 Å long, and changing most at 2.52), −0.02 to 0.00 Å for Ag–Se (2.59 to 2.85 Å long, and changing most at 2.78), −0.03 to +0.01 Å for Sr–Se (3.20 to 3.34 Å long, and changing most at 3.31) and −0.05 to 0.00 Å for Sr–S (3.20 to 3.38 Å long, and changing most at 3.38).", "For the three strongest lines above 50 cm⁻¹, the sites with at least 15% of the kinetic energy are: S (40%), Se3 (16%), Se1 (16%) and Si (16%) in the A line at 268 cm⁻¹; Ag2 (49%) and Ag1 (49%) in the A line at 59 cm⁻¹; S (78%) in the A line at 255 cm⁻¹. An element's sites are numbered in the structure's order.", "With a least direct gap of only 1.02 eV in r²SCAN+rVV10, the Raman strengths are rough, and in our test a gap of 1.2 eV gave ZnO the wrong strongest line. They grow fast as a gap narrows, so any error in the gap shows in them, and a laser of 2.33 eV that is near the real gap, or above it, gives other strengths, by resonance.", "Polar modes are given at their transverse frequencies, with only the Raman area that is scattered within about 15 cm⁻¹ of those. Their longitudinal and oblique waves scatter at other frequencies, up to 519 cm⁻¹, and are left out of the lines, the total and the shares."]}, "run_times": {"this_property": ["r²SCAN+rVV10 finite-difference Γ-point phonons with their ground state (8 atoms, 5×5×5 k-mesh): 3.3 min on 16 vCPUs (AMD EPYC).", "r²SCAN DFPT permittivity and Born charges with their ground state (8 atoms, 5×5×5 k-mesh, further k-points of its own for the field's response): 65 s on 16 vCPUs (AMD EPYC).", "r²SCAN DFPT Raman tensors and χ⁽²⁾ with their ground state (8 atoms, 4×4×4 k-mesh, 8×8×8 k-mesh for the density and further k-points of its own for the field's response): 9.9 min on 16 vCPUs (AMD EPYC).", "Together these used 3.8 vCPU-hours."]}}